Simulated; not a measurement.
{"formula": "ScHfRuAl", "space_group": "P4mm", "property": "relaxed structure and formation energy", "method": {"name": "r²SCAN", "program": "dft", "known_error": "On alloys and other crystals with few anions or none in our tests, it missed measured formation enthalpies by 0.05 eV per atom and volumes by 1.5% on average. Its competing phases and elements may have used any of our builds. Put on one zero, their energies agreed within 0.13 meV per atom in nine of ten, but about one magnetic run in fifty ended in another state."}, "notes": ["A learned potential took the relaxation's first steps, and DFT finished it. No distortion of lower symmetry was looked for, except any that an order of spins or orbitals brings, so the crystal may be unstable against one.", "The values with spin–orbit coupling rest on a further run, with no atom moved. All the others leave it out.", "The hull is built from a list of measured and predicted phases of these elements, in the same method. Most of those were relaxed by a learned potential and then loosely by DFT, which in a few left the potential's cell as it was.", "In our tests the cohesive energies of 22 transition metals missed by 0.4 eV per atom on average, and a compound carries its elements' errors in proportion.", "The states at the Fermi level are averaged over about 0.1 eV.", "The formation energy is relative to hcp Sc (ferromagnetic in r²SCAN, unlike the real metal; the moments lower that metal by about 40 meV per Sc atom), hcp Hf, hcp Ru and fcc Al.", "Our list of phases has no other structure of this formula, so none was compared."], "values": {"formation_energy_eV_per_atom": -0.619, "energy_above_hull_meV_per_atom": 52, "cohesive_energy_eV_per_atom": 5.69, "band_gap_eV": 0.0, "states_at_fermi_level_per_eV_per_atom": 0.33, "unenhanced_sommerfeld_coefficient_mJ_per_K2_per_mol_of_atoms": 0.78, "density_g_per_cm3": 8.22, "volume_Å3_per_atom": 17.75, "magnetic_order": "none", "formation_energy_with_spin_orbit_eV_per_atom": -0.622, "band_gap_with_spin_orbit_eV": 0.0, "states_at_fermi_level_with_spin_orbit_per_eV_per_atom": 0.34, "dimensions_of_bonding": 3, "is_polar": true, "nearest_neighbours_Å": {"Hf–Ru": 2.77, "Sc–Ru": 2.81, "Hf–Al": 2.9}, "neighbours": {"Sc": "4 Ru at 2.81 Å, 4 Al at 2.92 Å, 2 Hf at 3.12 and 3.53 Å and 4 Sc at 3.27 Å", "Hf": "4 Ru at 2.77 Å, 4 Al at 2.90 Å, 2 Sc at 3.12 and 3.53 Å and 4 Hf at 3.27 Å", "Ru": "4 Hf at 2.77 Å, 4 Sc at 2.81 Å, 4 Ru at 3.27 Å and 2 Al at 3.27 and 3.38 Å", "Al": "4 Hf at 2.90 Å, 4 Sc at 2.92 Å, 4 Al at 3.27 Å and 2 Ru at 3.27 and 3.38 Å"}, "lowest_mixture_of_other_formulas": [{"formula": "HfRu", "space_group": "Pm-3m", "share_of_atoms": 0.5, "formation_energy_eV_per_atom": -0.864, "structure_is_from": "the Materials Project"}, {"formula": "ScAl", "space_group": "Pbam", "share_of_atoms": 0.5, "formation_energy_eV_per_atom": -0.479, "structure_is_from": "OQMD"}], "energy_above_that_mixture_meV_per_atom": 52}, "structure": {"cell": {"a": 3.267, "c": 6.652}, "sites": [["Sc", "1a", 0, 0, 0], ["Hf", "1a", 0, 0, 0.4688], ["Ru", "1b", 0.5, 0.5, 0.2397], ["Al", "1b", 0.5, 0.5, 0.7318]], "relaxed_in": "r²SCAN", "before_relaxation": {"source": "a calculated one from the Alexandria database", "space_group": "P4mm", "cell": {"a": 3.278, "c": 6.692}, "sites": [["Sc", "1a", 0, 0, 0], ["Hf", "1a", 0, 0, 0.4683], ["Ru", "1b", 0.5, 0.5, 0.2406], ["Al", "1b", 0.5, 0.5, 0.7328]]}}, "notes_on_the_results": {"notes": ["No lower state came from starting with parallel spins."]}, "run_times": {"relaxation_and_ground_state": ["The learned potential PET-MAD, first guess at the structure, which DFT may not use (4 atoms): 14 s on 4 vCPUs (AMD EPYC).", "r²SCAN single point, 4 runs (4 atoms): from 6 s (432 k-points, light settings) to 12 s (432 k-points, spin-polarised, light settings) on 4 vCPUs, summing to 37 s.", "r²SCAN relaxation (4 atoms, 512 k-points, 6 steps): 16 s on 4 vCPUs (AMD EPYC).", "r²SCAN relaxation (4 atoms, 2,800 k-points, 6 steps): 21 s on 16 vCPUs (AMD EPYC).", "r²SCAN single point with band energies (4 atoms, 576 k-points, bands at 269 k-points): 23 s on 4 vCPUs (Intel Xeon).", "r²SCAN single point with density of states (4 atoms, 2,000 k-points): 24 s on 4 vCPUs (Intel Xeon).", "r²SCAN+SOC single point with density of states (4 atoms, 2,000 k-points): 21 s on 16 vCPUs (AMD EPYC).", "Together these used 19 vCPU-minutes."]}}